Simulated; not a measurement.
{"formula": "SrGa2", "space_group": "P6/mmm", "property": "phonon-limited electrical resistivity", "method": {"name": "Harmonic phonons and their coupling to the electrons by linear response in r²SCAN, without spin–orbit coupling, and then the Boltzmann equation, whose result our own script scales to the converged plasma energy", "program": "dft", "known_error": "In our tests it gave 0.35 to 1.6 times the measured resistivities of 37 compounds, and typically 0.85 times."}, "notes": ["The mesh of phonons stands for a supercell 13 Å wide. The electrons' smearing of 0.4 eV, with which the phonons were calculated, can hide a weak charge-density wave. For the sums over the Fermi surface, the phonons and their coupling were interpolated onto a much denser mesh.", "The resistivity that is given without an axis is the inverse of the conductivity's mean over directions, the mean free path is a mean too, and the plasma energy a root mean square.", "The wire is a square one along the best of three directions at right angles, whose walls scatter every electron diffusely. Wires in other directions may differ: in our two tests on cubic metals, they gave up to 7% more in NiAl, and about twice as much in ReO₃.", "In our tests on 20 superconductors, λ in r²SCAN was typically 1.5 times the value inferred from experiment."], "caution": "Some of these results are doubtful; see the notes after them.", "values": {"resistivity_300K_microohm_cm": 28, "resistivity_by_axis_300K_microohm_cm": {"a": 22, "c": 54}, "resistivity_rise_300K_percent_per_K": 0.35, "resistivity_77K_microohm_cm": 5.0, "resistivity_of_8nm_wire_along_best_of_three_axes_300K_microohm_cm": 39, "current_weighted_mean_free_path_300K_nm": 8.2, "drude_lifetime_300K_fs": 12, "electronic_thermal_conductivity_by_wiedemann_franz_300K_W_per_m_K": 27, "plasma_energy_eV": 3.9, "plasma_energy_by_axis_eV": {"a": 4.4, "c": 2.7}, "root_mean_square_fermi_speed_1e6_m_per_s": 0.62, "states_of_both_spins_at_fermi_level_per_eV_per_atom": 0.39, "electron_phonon_coupling_lambda": 0.35, "transport_electron_phonon_coupling": 0.37, "phonon_energy_below_which_half_of_the_transport_coupling_lies_meV": 12, "phonon_energy_below_which_half_of_the_resistivity_at_77K_lies_meV": 12}, "structure": {"cell": {"a": 4.313, "c": 4.78}, "sites": [["Sr", "1a", 0, 0, 0], ["Ga", "2d", "1/3", "2/3", 0.5]], "relaxed_in": "r²SCAN", "starting_structure": "a calculated one from the Materials Project"}, "ground_state": {"method": "r²SCAN", "program": "dft", "energy_above_hull_meV_per_atom": 0, "magnetic_order": "none"}, "notes_on_the_results": {"notes": ["In μΩ cm, the resistivity is 1207 times the transport coupling, λ_tr, over the square of the plasma energy in eV, times 0.97 for how fully 300 K excites the phonons, and times 0.96 for the rest: the current favours the states that scatter least, and the bands change within kT of the Fermi level. The rise with temperature and the value at 77 K are by Ziman's formula, which at 77 K lay 10 to 80% above the full Boltzmann equation in our tests.", "The mean free path isn't scaled to the converged plasma energy, and its convergence with the mesh for the Fermi surface wasn't checked. With an eighth of the points on the mesh for the Fermi surface, the resistivity comes out within 1%, and the wire's differs by 4%. The full mesh's density of states is within 3% of the converged one. The phonons' own mesh wasn't refined. The phonons were calculated directly at none of the wavevectors that would double the primitive cell, so an instability there could be missed.", "The remaining notes are on the crystal's structure and ground state.", "Learned potentials relaxed some other structures of this formula and put them higher, and DFT didn't calculate them, so one may still be lower."]}, "run_times": {"this_property": ["r²SCAN single point (3 atoms, 135 k-points): 6 s on 4 vCPUs (Intel Xeon Platinum 8488C).", "r²SCAN relaxation, 2 runs (3 atoms, 4 steps): 7 s (648 k-points) and 27 s (3,584 k-points) on 4 vCPUs.", "r²SCAN DFPT electron–phonon coupling with its ground state, Boltzmann resistivity and Eliashberg equations (3 atoms, 9×9×9 k-mesh, 3×3×3 q-mesh, 22×22×22 fine k- and q-mesh): 9.8 min on 16 vCPUs (AMD EPYC).", "Together these used 2.7 vCPU-hours."]}}